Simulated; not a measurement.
{"formula": "Zr6Co7Al16", "space_group": "Fm-3m", "property": "core-level shift in X-ray photoemission", "of": {"line": "Co 2p", "reference": "CoTe₂, in space group 164"}, "method": {"name": "r²SCAN without spin–orbit coupling, with a core electron lifted to the Fermi level on one atom in a supercell of 29 atoms, and the valence electrons relaxed (ΔSCF). Our own script subtracts the reference crystal's result", "program": "VASP 6.6.1", "known_error": "Our only tests on magnets were ten lines of Fe, Co, Ni, NiO, Co₃Sn₂S₂, CuBi₂O₄ and VN (to which r²SCAN gives moments), of which divalent Cu's lay 1.5 eV below the measured one, and the others from 0.7 below to 0.4 above, while in ionic oxides without moments most lines were about 1 eV too high."}, "notes": ["The sites of Co are numbered as the structure lists them, and a value without a site is the mean over its atoms.", "A positive shift is a higher binding energy than the reference's. The initial-state part is from the level's depth in the ground state, and the screening part is positive where the hole is screened less well than in the reference. Satellites, vibrations and surfaces are left out.", "The level's depth is from the crystal's own cell, and the screening part from two runs of the supercell with the same settings, with the hole and without. There the hole's atom is a species of its own, and the others may have softer PAW files.", "The reference was calculated at its structure as relaxed in r²SCAN+rVV10.", "The remaining notes are on the crystal's structure and ground state.", "r²SCAN puts the magnetic metals Cr, Fe and Co too low in energy beside many of their compounds, so one that has been made can seem unstable, most of all where that element is among its competing phases.", "r²SCAN can give a metal moments that are too large, or that the real one lacks, and can choose the wrong order."], "structure": {"cell": {"a": 12.005}, "sites": [["Zr", "24e", 0.3009, 0, 0], ["Co", "4a", 0, 0, 0], ["Co", "24d", 0, 0.25, 0.25], ["Al", "32f", 0.1184, 0.1184, 0.1184], ["Al", "32f", 0.3332, 0.3332, 0.3332]], "relaxed_in": "r²SCAN", "starting_structure": "a calculated one from the Materials Project"}, "values": {"binding_energy_from_the_fermi_level_eV": 778.07, "binding_energy_shift_eV": 0.01, "initial_state_part_eV": 0.32, "screening_part_eV": -0.31, "binding_energy_from_the_fermi_level_by_site_eV": {"Co1": 778.22, "Co2": 778.05}, "binding_energy_shift_by_site_eV": {"Co1": 0.16, "Co2": -0.01}, "initial_state_part_by_site_eV": {"Co1": 0.22, "Co2": 0.34}, "screening_part_by_site_eV": {"Co1": -0.06, "Co2": -0.35}, "counted_from": "the Fermi level", "reference_counted_from": "the Fermi level"}, "ground_state": {"method": "r²SCAN", "program": "our DFT code", "energy_above_hull_meV_per_atom": 4, "magnetic_order": "ferrimagnetic"}, "notes_on_the_results": {"notes": ["The spins were started in the crystal's ferrimagnetic order. The reference, CoTe₂, is calculated with no moments allowed, so any shift includes what the moments themselves do. The calculated moment on Co, if it is real, would split the line into a multiplet. That is left out, since the level is averaged over both spins, so a spectrum's tallest peak may lie elsewhere. The hole changes its atom's valence moment from 0.7 to 0.2 μB at Co1 and from 0.9 to 0.1 μB at Co2. A real line then has satellites, and this is the energy of its best screened part."]}, "run_times": {"this_property": ["VASP, r²SCAN ground state with its core levels, 2 runs: 1.9 min (3 atoms, 3,600 k-points) and 19 min (29 atoms, 6×6×6 k-mesh, spin-polarised) on 16 vCPUs (AMD EPYC).", "VASP, r²SCAN ΔSCF core-level binding energy from a ground state and a core-hole run, 3 runs: from 14 min to 22 min (both of those: 29 atoms, 4×4×4 k-mesh, spin-polarised) on 16 vCPUs (AMD EPYC), summing to 54 min.", "Together these used 20 vCPU-hours.", "Its runs, timed or not, include those on its reference."]}}